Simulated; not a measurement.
{"formula": "PrNi12B6", "space_group": "Cmc2_1", "property": "Bader charges", "method": {"name": "r²SCAN, with Bader's analysis of the density", "program": "our DFT code", "known_error": "In our tests on ten compounds of lanthanides with 4f in the core, our DFT code's charge on the lanthanide was 0.03 to 0.08 e higher than VASP's, and no other element's differed by more."}, "notes": ["Sites are numbered by element in the order of the structure's list, and are given only where an element's atoms differ by 0.05 e or more.", "A Bader charge is not an oxidation state: in a salt it's usually smaller, and in an alloy it also counts how the atoms share the space.", "Our own script averages the atoms' charges, and gives any maximum of the density on a bond between two like atoms of a non-metal or metalloid to those atoms.", "Electrons between the atoms, as in an electride, count as an atom's unless the density has a maximum there.", "The remaining notes are on the crystal's structure and ground state.", "Pr is calculated as trivalent, with its 4f electrons held in the core, so their moment and levels are left out. Its PAW file is pslibrary's, regenerated with an added f projector that was set by agreement with VASP."], "values": {"mean_charges_e": {"Pr": 1.73, "Ni": 0.0, "B": -0.29}, "charges_of_unlike_sites_e": {"Ni1": -0.03, "Ni2": 0.08, "Ni3": 0.02, "Ni4": -0.01, "Ni5": -0.01, "Ni6": -0.02, "Ni7": 0.0, "B1": -0.3, "B2": -0.23, "B3": -0.32, "B4": -0.28}, "mean_basin_volumes_Å3": {"Pr": 18.6, "Ni": 10.5, "B": 7.8}}, "structure": {"cell": {"a": 9.519, "b": 7.34, "c": 10.978}, "sites": [["Pr", "4a", 0, 0.1672, -0.0007], ["Ni", "4a", 0, 0.224, 0.3984], ["Ni", "4a", 0, 0.4294, 0.583], ["Ni", "8b", 0.1325, 0.3427, 0.2242], ["Ni", "8b", 0.1328, 0.3276, 0.7632], ["Ni", "8b", 0.1333, 0.0136, 0.2425], ["Ni", "8b", 0.1819, 0.1879, 0.5615], ["Ni", "8b", 0.1904, 0.4656, 0.4314], ["B", "4a", 0, 0.1637, 0.6658], ["B", "4a", 0, 0.487, 0.3378], ["B", "8b", 0.2058, 0.1918, 0.3771], ["B", "8b", 0.2136, 0.4625, 0.6125]], "relaxed_in": "r²SCAN", "starting_structure": "a calculated one from the Materials Project"}, "ground_state": {"method": "r²SCAN", "program": "our DFT code", "energy_above_hull_meV_per_atom": 0, "magnetic_order_without_4f_moments": "none"}, "run_times": {"this_property": ["Our DFT code, r²SCAN single point with Bader charges (38 atoms, 256 k-points): 4.5 min on 16 vCPUs (Intel Xeon)."]}}